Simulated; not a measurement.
{"formula": "C7H3Li2NO4", "space_group": "C2/c", "property": "spin–orbit splittings at the band edges", "method": {"name": "r²SCAN with spin–orbit coupling", "program": "dft", "known_error": "In our tests on 11 semiconductors with no atom heavier than tellurium, r²SCAN's split-off energies were typically 5% under the measured ones (in Carrier and Wei, arXiv:cond-mat/0403409), while its gaps are usually too narrow, and its spin splittings have had only one test against measurement (Sakano et al., arXiv:1205.3005)."}, "notes": ["The bands, and so the gap, were made self-consistent with spin–orbit coupling, with no atom moved.", "The crystal has an inversion, which with time reversal keeps every level twofold, so no band's spins are split.", "Coordinates of k are in the reciprocal axes of the conventional cell.", "The remaining notes are on the crystal's structure and ground state.", "The gap in r²SCAN+rVV10 is typically 20 to 30% too narrow, by our tests."], "caution": "The crystal's structure or ground state is in some doubt; see the notes after the results.", "structure": {"cell": {"a": 12.095, "b": 11.035, "c": 11.154, "beta": 108.84}, "sites": [["Li", "8f", 0.0181, 0.0639, 0.3762], ["Li", "8f", 0.1486, 0.3052, 0.4639], ["C", "8f", 0.0435, 0.2016, 0.9681], ["C", "8f", 0.1037, 0.3014, 0.9215], ["C", "8f", 0.1092, 0.418, 0.9701], ["C", "8f", 0.1585, 0.2788, 0.8315], ["C", "8f", 0.2086, 0.1472, 0.288], ["C", "8f", 0.2186, 0.4863, 0.851], ["C", "8f", 0.2204, 0.3719, 0.7985], ["O", "8f", 0.0076, 0.2287, 0.4524], ["O", "8f", 0.0498, 0.0971, 0.9291], ["O", "8f", 0.1226, 0.0789, 0.2738], ["O", "8f", 0.2399, 0.2308, 0.3696], ["N", "8f", 0.1616, 0.4892, 0.4327], ["H", "8f", 0.0698, 0.4364, 0.0428], ["H", "8f", 0.1546, 0.1886, 0.7915], ["H", "8f", 0.2355, 0.0613, 0.6743]], "relaxed_in": "r²SCAN+rVV10", "starting_structure": "a measured one from the Crystallography Open Database"}, "values": {"r²SCAN_gap_without_the_coupling_eV": 3.48, "r²SCAN_gap_with_the_coupling_eV": 3.48, "valence_top_at": "near k = (0.12, 0.46, 0)", "conduction_bottom_at": "Γ", "valence_spin_splitting_meV": 0, "valence_spin_splitting_coefficient_α_eV_Å": 0, "conduction_spin_splitting_meV": 0, "conduction_spin_splitting_coefficient_α_eV_Å": 0}, "ground_state": {"method": "r²SCAN+rVV10", "program": "dft", "energy_above_hull_meV_per_atom": 186, "magnetic_order": "none"}, "notes_on_the_results": {"notes": ["Without the coupling, neither edge is a threefold level that lies clear of the other bands, so no split-off energy is given.", "The remaining notes are on the crystal's structure and ground state.", "Its volume ends 6% smaller than in the measured structure from which it began."]}, "run_times": {"this_property": ["r²SCAN single point, 2 runs (68 atoms): 8 s (16 k-points) and 16 s (60 k-points) on 16 vCPUs (AMD EPYC).", "r²SCAN single point with band energies, 2 runs (68 atoms, 16 k-points): 18 s (bands at 22 k-points) and 31 s (bands at 58 k-points) on 16 vCPUs (AMD EPYC).", "r²SCAN+SOC single point with band energies (68 atoms, 16 k-points, with a search for the band edges over many further k-points): 36 s on 16 vCPUs (AMD EPYC).", "Together these used 29 vCPU-minutes."]}}